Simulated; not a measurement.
{"formula": "Sr2AcUO6", "space_group": "P2_1/c", "property": "refractive index and optical absorption", "method": {"name": "r²SCAN+U by independent particles, moved to HSE06's gap, without excitons, local fields, phonons or spin–orbit coupling", "program": "dft", "known_error": "We have no test on magnets, and in our tests on 54 other crystals with direct gaps over 1.2 eV, it missed the refractive index measured below the gap by 3% on average."}, "notes": ["In a magnet one shift for all transitions is crude, and those within an ion's own shell, which colour many such crystals, are missing. With uranium, spin–orbit coupling could lower the edge by anything from almost nothing to about 1.2 eV, and no value from this spectrum is corrected for that. If p, d or f levels of uranium form a band edge, spin–orbit coupling mixes them, which can brighten a weak or forbidden transition, though not one that parity forbids, and can shrink the spread between polarisations. r²SCAN+U misplaces the f levels of uranium, so the transitions from or to them are unreliable.", "Spin–orbit coupling, which is left out, splits a partly filled f shell, and may change the gap and this spectrum markedly.", "The onsets share the error of HSE06's gap. We have no test on such magnets, and in our tests on four magnetic dioxides of actinides HSE06 missed the measured gap by 0.3 eV on average.", "Coordinates of k are in the reciprocal axes of the conventional cell.", "The remaining notes are on the crystal's structure and ground state.", "The ground state's moments on uranium are the spins alone, without the orbital moments that spin–orbit coupling brings. The real moments on uranium, and their order, may be quite different, or they may vanish.", "In our tests on UO₂, CeO₂ and CeF₃, the gap in r²SCAN+U was about 1 to 3 eV too narrow (against the measured gaps in Chen and Kaltsoyannis, J. Phys. Chem. C 126, 11426, 2022; Lukens et al., Chemical Science, 2023; and Itoh et al., Journal of Luminescence, 2009).", "With spin–orbit coupling a gap in r²SCAN+U is usually too narrow, so it needn't be nearer the real one than the gap without.", "r²SCAN+U can choose the wrong magnetic order, or give one to a crystal that really has none."], "caution": "The crystal's structure or ground state is in some doubt; see the notes after the results.", "values": {"refractive_index_at_long_wavelengths": 1.93, "electronic_permittivity": 3.73, "refractive_index_at_589_nm": 1.96, "refractive_index_at_589_nm_by_polarisation": {"nearly perpendicular to the ab plane": 1.95, "along b": 1.97, "at 7° from a": 1.98}, "birefringence_at_long_wavelengths": 0.027, "birefringence_at_589_nm": 0.029, "abbe_number": 39, "onset_of_direct_absorption_at_1_per_μm_eV": 5.56, "onset_above_band_gap_eV": 1.6, "onset_of_direct_absorption_at_10_per_μm_eV": 5.74, "direct_absorption_at_589_nm_per_μm": 0, "efficiency_of_an_ideal_solar_cell_0.5_μm_thick_by_direct_absorption_percent": 0.0}, "structure": {"cell": {"a": 6.087, "b": 6.327, "c": 10.687, "beta": 124.75}, "sites": [["Sr", "4e", 0.2566, 0.048, 0.7434], ["Ac", "2a", 0, 0, 0], ["U", "2d", 0.5, 0, 0.5], ["O", "4e", 0.149, 0.0655, 0.2708], ["O", "4e", 0.264, 0.6764, 0.0537], ["O", "4e", 0.4018, 0.2183, 0.0773]], "relaxed_in": "r²SCAN+U (U = 1 eV on uranium)", "starting_structure": "a calculated one from the Alexandria database"}, "ground_state": {"method": "r²SCAN+U", "program": "dft", "energy_above_hull_meV_per_atom": 21, "magnetic_order": "ferromagnetic", "kind_of_order_is_decided_in_this_method": false}, "notes_on_the_results": {"notes": ["Every transition is moved up by 1.25 eV, which makes the least direct gap 3.97 eV, as in HSE06. That is also its band gap, to within 0.02 eV.", "The transition across r²SCAN+U's least direct gap, at the zone-boundary point k = (0.5, 0, −1), is forbidden or nearly so: its Kane energy 2|p|²/m is under 0.01 eV. The first transition at that point whose mean Kane energy is 1 eV or more lies 1.87 eV higher.", "Direct absorption that is under 1 per μm, but can still matter in a thick piece, begins at the least direct gap of 3.97 eV.", "Some polarisation reaches 1 per μm at 5.49 eV, and at 5.59 eV all of them do, a spread of 0.09 eV. The first polarisation lies at 49° from a and the last at 20° from c, 85° apart.", "Up to 11 eV, the mean ε₂, smoothed by 0.1 eV, has peaks of 3.3 at 6.4 eV and 5.3 at 8.6 eV.", "The remaining notes are on the crystal's structure and ground state.", "The magnetic order is undecided, since the lowest states are too close to rank with confidence.", "The gap depends on the order: in r²SCAN+U and on the same k-points, another state, with opposed spins and no net moment, has a gap that is 0.11 eV wider."]}, "run_times": {"this_property": ["HSE06 single point with band energies, 2 runs (20 atoms, 24 k-points, bands at 4 k-points, spin-polarised): 4.4 to 6.1 min each on 32 vCPUs.", "PBEsol+U single point, 2 runs (20 atoms, 8 k-points, spin-polarised): 28 to 36 s each on 4 vCPUs (Intel Xeon).", "PBEsol+U search for the lowest filling of the orbitals (20 atoms, 8 k-points, spin-polarised, light settings): 2.4 min on 4 vCPUs (Intel Xeon).", "r²SCAN+U single point with independent-particle optics, 2 runs (20 atoms, 108 k-points, spin-polarised): 1.8 min (1 k-point for the optics, 102 empty bands) and 31 min (137 empty bands, k·p interpolation between the k-points) on 16 vCPUs (Intel Xeon).", "Together these used 15 vCPU-hours."]}}